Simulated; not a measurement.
{"material": "amorphous Zr₇₂Si₁₃Ti₁₀Al₅ oxide", "family": "amorphous high-κ oxides", "design": {"base": "Zr", "second": "Si", "second_percent": 13, "third": "Ti", "third_percent": 10, "fourth": "Al", "fourth_percent": 5, "nitrogen": 0}, "nominal_atomic_percent": {"Al": 1.68, "O": 66.39, "Si": 4.37, "Ti": 3.36, "Zr": 24.2}, "method": "One cell of this glass, which learned potentials quenched from the melt and DFT then relaxed. One cell's values scatter about the glass's. Springs kept the hot anions from pairing. So fast a quench leaves more disorder than a real glass has, and the composition may really crystallise or unmix. VASP then calculated the cells in r²SCAN+rVV10 at one k-point, without spin. A cell counts as relaxed if no force is over 0.15 eV/Å. A learned potential proposes how the ions follow a strain or a field, and directions in which it slides are pinned. That can leave one cell's modulus a fifth too high. The moduli are Voigt's averages, an upper bound. Neighbours are counted within 1.32 times the cation's usual distance to its three nearest anions, and their means are over the cations. The mean bond length averages each kind of bond's median. The formation energy is from the elements' crystals and molecules, whose runs had their own cutoff and k-meshes, with no correction. The electrons' responses are plain r²SCAN's. The spectrum is of independent electrons on a finer mesh, with the empty bands raised by HSE06's shift. Tauc's line is fitted where α is 30,000 to 200,000 per cm, and no gap is given where it ends well below the cells' lowest transitions. The index is at 633 nm, from ε∞ in a finite field, with that spectrum's dispersion.", "check_against_measurements": {"summary": "Against measurements on dense films and bulk glasses of oxides and oxynitrides, this method's mean error, and its root-mean-square error in a change, were: density 1% low and 5% (45 cases); Young's modulus 18% low and 21% (29 cases); index 1% high and 3% (34 cases); dielectric constant κ 3% low and 37% (76 cases); Tauc gap 13% low and 23% (31 cases, and 1 with no value). Over amorphous materials of all sorts, they were 1% high and 2% for 50 bond lengths, and 1% high and 13% for 53 coordination numbers. No formation energy or thermal conductivity was compared.", "properties": {"density": {"bar": "met", "least_change_taken_as_resolved": "12%"}, "Young's modulus": {"bar": "missed, with an error in a change of 21% (23% among films), against a bar of 11% and 64% for predicting no change", "least_change_taken_as_resolved": "26%"}, "refractive index": {"bar": "missed, with an error in a change of 4.1% among films, against a bar of 3.5% and 19% for predicting no change", "least_change_taken_as_resolved": "7%"}, "dielectric constant κ": {"bar": "missed, with an error in a change of 37% (45% among films), against a bar of 15% and 90% for predicting no change", "least_change_taken_as_resolved": "57%"}, "Tauc gap": {"bar": "missed, with an error in a change of 23%, against a bar of 9% and 39% for predicting no change", "least_change_taken_as_resolved": "26%"}, "mean bond length": {"bar": "missed, with an error in a change of 2.7% among films, against a bar of 2% and 22% for predicting no change", "least_change_taken_as_resolved": "4%"}, "mean coordination number": {"bar": "missed, with an error in a change of 13% (15% among films), against a bar of 10% and 69% for predicting no change", "least_change_taken_as_resolved": "17%"}}}, "known_limit": "In the comparison with measurements, five of nine films with much La or Zr had a calculated κ of 1.6 to 1.8 times the measured one, though two of LaLuO₃ had a third too little. So a rise in κ that comes from adding either may not be real.", "atoms_in_the_cell": {"Al": 2, "O": 67, "Si": 4, "Ti": 4, "Zr": 24}, "density_g_per_cm3": 4.765, "youngs_modulus_gpa": 113.67, "mean_coordination": 5.941, "mean_bond_length_angstrom": 2.049, "formation_energy_ev_per_atom": -3.47, "static_dielectric_constant": 18.839, "refractive_index": 2.097, "tauc_gap_ev": 4.651, "bulk_modulus_gpa": 101.071, "shear_modulus_gpa": 43.301, "electronic_dielectric_constant": 4.243, "hse06_gap_between_levels_at_gamma_ev": 4.311, "failures": [], "structure_from_the_learned_potential": {"cubic_cell_side_angstrom": 10.832, "positions_angstrom": {"Al": [[1.816, 0.636, 6.267], [4.676, 1.506, 8.201]], "O": [[3.122, 10.47, 1.866], [1.583, 9.681, 5.79], [3.746, 6.654, 6.123], [6.648, 10.153, 5.848], [5.921, 2.336, 7.256], [8.435, 9.639, 10.439], [0.815, 0.091, 7.751], [2.429, 3.414, 0.289], [1.321, 1.172, 0.717], [9.053, 3.877, 4.694], [9.124, 3.957, 1.72], [3.478, 0.798, 7.114], [9.335, 10.163, 6.55], [5.636, 1.918, 4.693], [9.229, 3.169, 7.369], [7.213, 2.514, 2.776], [1.502, 3.333, 3.248], [3.803, 5.242, 2.16], [0.262, 5.6, 4.406], [1.685, 6.586, 0.909], [7.082, 7.342, 10.375], [7.508, 8.794, 7.923], [4.318, 4.676, 7.471], [6.632, 4.37, 4.411], [6.005, 6.638, 8.108], [2.232, 5.987, 9.269], [1.489, 7.291, 6.707], [2.521, 7.508, 3.902], [4.109, 9.238, 6.394], [6.689, 4.988, 1.969], [5.554, 0.125, 0.663], [5.512, 6.872, 3.917], [10.371, 3.802, 10.206], [10.364, 8.712, 8.82], [10.324, 1.148, 9.619], [6.376, 8.461, 2.086], [10.424, 1.565, 2.666], [8.517, 1.398, 5.248], [0.886, 9.117, 0.386], [0.025, 7.678, 2.794], [5.075, 9.874, 3.736], [4.713, 8.305, 9.606], [2.78, 0.886, 4.729], [3.047, 0.34, 9.729], [0.502, 1.918, 6.122], [4.164, 4.404, 4.494], [3.914, 8.063, 1.499], [6.839, 2.294, 9.772], [1.0, 10.174, 3.216], [8.683, 6.661, 7.97], [8.454, 1.473, 0.76], [0.248, 4.995, 7.524], [4.968, 5.768, 10.407], [6.93, 4.63, 6.902], [2.045, 8.879, 8.895], [3.687, 2.035, 2.453], [1.97, 4.288, 5.752], [5.485, 0.028, 8.759], [8.675, 6.425, 3.532], [9.959, 7.827, 5.357], [7.926, 0.529, 8.092], [7.576, 4.624, 9.749], [6.97, 7.269, 5.8], [5.322, 3.078, 0.934], [8.125, 9.987, 3.415], [9.898, 6.624, 10.196], [4.3, 2.736, 9.355]], "Si": [[5.68, 7.044, 9.669], [10.181, 6.93, 4.02], [7.335, 7.235, 7.343], [7.762, 10.164, 7.007]], "Ti": [[2.752, 8.14, 5.57], [4.769, 9.694, 1.817], [8.721, 8.053, 9.678], [8.251, 4.668, 3.192]], "Zr": [[0.938, 7.431, 10.039], [7.339, 3.347, 0.651], [8.592, 1.051, 3.259], [1.715, 8.616, 2.262], [3.008, 5.226, 0.231], [7.112, 0.341, 10.159], [6.797, 8.691, 4.094], [5.429, 6.657, 1.986], [1.744, 1.14, 2.897], [3.684, 1.82, 0.377], [10.778, 3.909, 5.824], [0.076, 8.813, 6.826], [9.884, 1.219, 7.585], [5.923, 3.967, 8.6], [3.856, 9.622, 8.431], [2.446, 5.496, 7.281], [4.652, 0.311, 5.274], [5.418, 5.562, 5.675], [10.376, 2.281, 0.651], [5.214, 3.291, 3.044], [9.448, 4.837, 8.869], [1.092, 10.627, 9.867], [7.299, 2.909, 5.738], [2.285, 4.967, 3.781]]}}, "structure_relaxed_by_dft": {"cubic_cell_side_angstrom": 10.805, "positions_angstrom": {"Al": [[1.823, 0.632, 6.255], [4.669, 1.488, 8.19]], "O": [[3.154, 10.504, 1.798], [1.596, 9.651, 5.788], [3.752, 6.66, 6.157], [6.64, 10.119, 5.826], [5.893, 2.321, 7.238], [8.442, 9.614, 10.461], [0.812, 0.092, 7.729], [2.382, 3.357, 0.299], [1.304, 1.132, 0.719], [9.016, 3.862, 4.668], [9.115, 3.943, 1.727], [3.471, 0.783, 7.102], [9.319, 10.138, 6.552], [5.625, 1.921, 4.672], [9.196, 3.168, 7.331], [7.195, 2.531, 2.769], [1.464, 3.346, 3.209], [3.815, 5.199, 2.145], [0.229, 5.604, 4.379], [1.7, 6.526, 0.922], [7.045, 7.322, 10.348], [7.495, 8.785, 7.925], [4.298, 4.659, 7.458], [6.615, 4.371, 4.405], [5.995, 6.633, 8.068], [2.217, 5.938, 9.253], [1.476, 7.257, 6.657], [2.507, 7.434, 3.892], [4.112, 9.217, 6.37], [6.676, 4.988, 1.962], [5.557, 0.141, 0.65], [5.48, 6.867, 3.91], [10.364, 3.816, 10.164], [10.333, 8.689, 8.827], [10.288, 1.156, 9.591], [6.375, 8.437, 2.066], [10.41, 1.552, 2.662], [8.505, 1.394, 5.251], [0.904, 9.068, 0.395], [0.004, 7.672, 2.764], [5.061, 9.846, 3.714], [4.657, 8.256, 9.605], [2.78, 0.892, 4.723], [3.029, 0.306, 9.7], [0.515, 1.913, 6.092], [4.136, 4.423, 4.491], [3.889, 8.047, 1.533], [6.811, 2.299, 9.749], [1.071, 10.127, 3.24], [8.681, 6.658, 7.96], [8.439, 1.483, 0.757], [0.244, 4.982, 7.488], [4.965, 5.708, 10.34], [6.913, 4.62, 6.904], [2.014, 8.831, 8.846], [3.663, 2.057, 2.463], [1.956, 4.302, 5.708], [5.479, 0.005, 8.736], [8.613, 6.453, 3.517], [9.912, 7.836, 5.345], [7.902, 0.548, 8.076], [7.561, 4.624, 9.733], [6.976, 7.253, 5.781], [5.301, 3.077, 0.929], [8.114, 9.971, 3.401], [9.867, 6.6, 10.197], [4.276, 2.705, 9.348]], "Si": [[5.65, 7.014, 9.63], [10.128, 6.941, 4.006], [7.339, 7.235, 7.324], [7.743, 10.149, 6.996]], "Ti": [[2.761, 8.113, 5.549], [4.766, 9.675, 1.798], [8.7, 8.033, 9.702], [8.232, 4.669, 3.178]], "Zr": [[0.937, 7.385, 10.026], [7.315, 3.345, 0.648], [8.58, 1.064, 3.243], [1.714, 8.568, 2.253], [3.004, 5.151, 0.215], [7.126, 0.355, 10.136], [6.811, 8.656, 4.075], [5.418, 6.641, 1.98], [1.743, 1.149, 2.9], [3.672, 1.765, 0.393], [10.746, 3.898, 5.776], [0.095, 8.794, 6.829], [9.865, 1.226, 7.55], [5.882, 3.971, 8.6], [3.834, 9.592, 8.408], [2.424, 5.479, 7.262], [4.652, 0.315, 5.257], [5.404, 5.559, 5.665], [10.381, 2.309, 0.643], [5.189, 3.306, 3.035], [9.414, 4.821, 8.822], [1.063, 10.587, 9.846], [7.274, 2.902, 5.74], [2.262, 4.991, 3.741]]}}, "run_times": ["melt and quench on the learned potential PET-MAD-S 1.6 (with VASP's single points, to correct its pressure), 6 runs (98 to 101 atoms): 7,183 to 7,820 s each on 4 vCPUs (AMD EPYC).", "r²SCAN+rVV10 relaxation in VASP, 6 runs (98 to 101 atoms): 350 to 802 s each on 16 vCPUs (AMD EPYC, Intel Xeon).", "r²SCAN response to a field in VASP, 4 runs (98 to 101 atoms): 1,787 to 2,252 s each on 16 vCPUs (AMD EPYC).", "r²SCAN+rVV10 force constants in VASP, 4 runs (98 to 101 atoms): 555 to 876 s each on 16 vCPUs (AMD EPYC, Intel Xeon).", "r²SCAN+rVV10 elastic constants in VASP, 6 runs (98 to 101 atoms): 783 to 1,191 s each on 16 vCPUs (AMD EPYC, Intel Xeon).", "HSE06 levels in VASP, 4 runs (98 to 101 atoms): 148 to 414 s each on 16 vCPUs (AMD EPYC, Intel Xeon).", "r²SCAN optical spectrum in VASP, 4 runs (98 to 101 atoms): 878 to 1,172 s each on 16 vCPUs (AMD EPYC)."]}